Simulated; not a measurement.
{"formula": "K3Cr4O12(PO4)", "space_group": "Cc", "property": "Bader charges", "method": {"name": "r²SCAN, with Bader's analysis of the density", "program": "our DFT code", "known_error": "In our tests on over 100 crystals, our DFT code's and VASP's mean charges of an element differed by 0.01 e in the median, and by about 0.3 e at most, in perchlorates, where our DFT code's match a calculation with all the electrons."}, "notes": ["Sites are numbered by element in the order of the structure's list, and are given only where an element's atoms differ by 0.05 e or more.", "A Bader charge is not an oxidation state: in a salt it's usually smaller, and in an alloy it also counts how the atoms share the space.", "Our own script averages the atoms' charges, and gives any maximum of the density on a bond between two like atoms of a non-metal or metalloid to those atoms.", "The remaining notes are on the crystal's structure and ground state.", "In a chromate or an alkali metal's vanadate, the gap in r²SCAN can be too wide, as four were by 15 to 23% in our tests."], "caution": "The crystal's structure or ground state is in some doubt; see the notes after the results.", "structure": {"cell": {"a": 9.48, "b": 11.595, "c": 14.807, "beta": 106.48}, "sites": [["K", "4a", 0, 0.0165, 0], ["K", "4a", 0.0422, 0.4658, 0.0037], ["K", "4a", 0.4853, 0.2323, 0.2293], ["Cr", "4a", 0.1575, 0.4452, 0.2892], ["Cr", "4a", 0.1746, 0.0673, 0.2834], ["Cr", "4a", 0.2692, 0.2324, 0.9869], ["Cr", "4a", 0.2806, 0.2593, 0.6084], ["P", "4a", 0.4477, 0.259, 0.8251], ["O", "4a", 0.0114, 0.3598, 0.3151], ["O", "4a", 0.0675, 0.1471, 0.3499], ["O", "4a", 0.0918, 0.5157, 0.1938], ["O", "4a", 0.097, 0.234, 0.9341], ["O", "4a", 0.1255, 0.1942, 0.5829], ["O", "4a", 0.141, 0.0665, 0.7911], ["O", "4a", 0.1232, 0.11, 0.1768], ["O", "4a", 0.2157, 0.467, 0.8753], ["O", "4a", 0.2682, 0.3776, 0.5508], ["O", "4a", 0.2864, 0.3616, 0.2817], ["O", "4a", 0.3064, 0.3337, 0.0634], ["O", "4a", 0.3137, 0.1104, 0.0371], ["O", "4a", 0.3458, 0.0925, 0.3301], ["O", "4a", 0.3279, 0.2918, 0.7351], ["O", "4a", 0.4042, 0.1792, 0.5888], ["O", "4a", 0.3805, 0.2544, 0.9067]], "relaxed_in": "r²SCAN", "starting_structure": "a calculated one from the Materials Project"}, "values": {"mean_charges_e": {"K": 0.91, "Cr": 2.18, "P": 3.92, "O": -0.96}, "charges_of_unlike_sites_e": {"O1": -1.43, "O2": -1.43, "O3": -0.8, "O4": -0.8, "O5": -0.82, "O6": -0.8, "O7": -0.79, "O8": -0.84, "O9": -0.83, "O10": -0.78, "O11": -0.8, "O12": -0.8, "O13": -0.82, "O14": -1.43, "O15": -0.77, "O16": -1.43}, "mean_basin_volumes_Å3": {"K": 20.0, "Cr": 7.4, "P": 2.7, "O": 18.1}}, "ground_state": {"method": "r²SCAN", "program": "our DFT code", "energy_above_hull_meV_per_atom": 18, "magnetic_order": "none"}, "notes_on_the_results": {"notes": ["The basins leave out 2% of the cell, where the density is under 0.001 electrons per bohr³.", "The remaining notes are on the crystal's structure and ground state.", "The crystal's relaxation moved far from the starting structure."]}, "run_times": {"this_property": ["Our DFT code, r²SCAN single point with Bader charges (48 atoms, 48 k-points): 75 s on 16 vCPUs (AMD EPYC)."]}}